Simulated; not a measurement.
{"formula": "C10H6Cl6HgN2", "space_group": "P-4b2", "property": "spin–orbit splittings at the band edges", "method": {"name": "r²SCAN with spin–orbit coupling", "program": "dft", "known_error": "In our tests on 11 semiconductors with no atom heavier than tellurium, r²SCAN's split-off energies were typically 5% under the measured ones (in Carrier and Wei, arXiv:cond-mat/0403409), while its gaps are usually too narrow, and its spin splittings have had only one test against measurement (Sakano et al., arXiv:1205.3005)."}, "notes": ["The bands, and so the gap, were made self-consistent with spin–orbit coupling, with no atom moved.", "Coordinates of k are in the reciprocal axes of the conventional cell.", "The remaining notes are on the crystal's structure and ground state.", "The gap in r²SCAN+rVV10 is typically 20 to 30% too narrow, by our tests."], "structure": {"cell": {"a": 13.996, "c": 3.772}, "sites": [["Hg", "2c", 0, 0.5, 0], ["C", "4g", 0.2403, 0.7403, 0], ["C", "8i", 0.0983, 0.292, 0.1089], ["C", "8i", 0.1673, 0.2208, 0.1125], ["N", "4g", 0.38, 0.88, 0], ["H", "4g", 0.1857, 0.6857, 0], ["H", "8i", 0.0256, 0.2792, 0.1963], ["Cl", "4h", 0.0962, 0.5962, 0.5], ["Cl", "8i", 0.1079, 0.8631, 0.7416]], "relaxed_in": "r²SCAN+rVV10", "starting_structure": "a measured one from the Crystallography Open Database"}, "values": {"r²SCAN_gap_without_the_coupling_eV": 3.2, "r²SCAN_gap_with_the_coupling_eV": 3.16, "valence_top_at": "near k = (0.17, 0.17, 0)", "conduction_bottom_at": "Z", "valence_spin_splitting_meV": 7, "conduction_spin_splitting_meV": 0, "conduction_spin_splitting_coefficient_α_eV_Å": "under 0.05"}, "ground_state": {"method": "r²SCAN+rVV10", "program": "dft", "energy_above_hull_meV_per_atom": 241, "magnetic_order": "none"}, "notes_on_the_results": {"notes": ["Without the coupling, neither edge is a threefold level that lies clear of the other bands, so no split-off energy is given.", "Spins at the valence edge: the next level's spin isn't opposed to the edge's. The edge and the nearest level with an opposed spin lie 7.2 meV apart. The edge lies 0.106 Å⁻¹ from Γ, where time reversal makes them meet, and 3.5 meV higher than the band there. At Γ the level is fourfold, or nearly, so no one linear coefficient describes it.", "Spins at the conduction edge: the band's two branches lie within 1 meV of each other. Near Z they have no splitting that is linear in k, or one with a coefficient under 0.05 eV Å."]}, "run_times": {"this_property": ["r²SCAN single point (50 atoms, 12 k-points): 25 s on 4 vCPUs (AMD EPYC).", "r²SCAN single point (50 atoms, 56 k-points): 17 s on 16 vCPUs (AMD EPYC).", "r²SCAN single point with band energies, 2 runs (50 atoms, 12 k-points): 28 s (bands at 27 k-points) and 35 s (bands at 53 k-points) on 16 vCPUs (AMD EPYC).", "r²SCAN+SOC single point with band energies (50 atoms, 12 k-points, with a search for the band edges over many further k-points): 2.7 min on 16 vCPUs (AMD EPYC).", "Together these used 67 vCPU-minutes."]}}